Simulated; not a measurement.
{"formula": "TaNb2Te4Se2", "space_group": "P3m1", "property": "magnetic ground state among collinear orders", "method": {"name": "r²SCAN+rVV10", "program": "dft", "known_error": "On metals with no moment on V to Ni or in an f shell in our tests, it told rightly whether a magnet has a net moment or is an antiferromagnet in 4 of 7, gave moments to 7 of 18 that have no magnetic order, and made weak magnets' moments several times too large. Its competing phases and elements may have used any of our builds. Put on one zero, their energies agreed within 0.13 meV per atom in nine of ten, but about one magnetic run in fifty ended in another state."}, "notes": ["The moments are spins alone, and a site's is that within a sphere whose radius is about 0.4 of its atom's shortest bond.", "A label such as Nb1 counts that element's sites, in the structure's order.", "The values with spin–orbit coupling rest on a further run, with no atom moved and the spins started along c. All the others leave it out.", "r²SCAN+rVV10 can give a metal moments that are too large, or that the real one lacks, and can choose the wrong order."], "caution": "Some of these results are doubtful; see the notes after them.", "structure": {"cell": {"a": 3.603, "c": 21.283}, "sites": [["Ta", "1a", 0, 0, 0], ["Nb", "1a", 0, 0, 0.3474], ["Nb", "1b", "1/3", "2/3", 0.6815], ["Te", "1a", 0, 0, 0.5941], ["Te", "1a", 0, 0, 0.769], ["Te", "1b", "1/3", "2/3", 0.2598], ["Te", "1b", "1/3", "2/3", 0.4347], ["Se", "1b", "1/3", "2/3", 0.0762], ["Se", "1b", "1/3", "2/3", 0.9237]], "relaxed_in": "r²SCAN+rVV10", "starting_structure": "a calculated one from the Alexandria database"}, "values": {"magnetic_order": "antiferromagnetic", "kind_of_order_is_decided_in_this_method": false, "net_moment_μB_per_formula_unit": 0.0, "site_moments_μB": {"Ta": [0.44, -0.44], "Nb1": [0.57, -0.57], "Nb2": [0.57, -0.57]}, "with_spin_orbit": {"sizes_of_spin_moments_μB": {"Ta": 0.36, "Nb": 0.53}}, "without_it_on_the_same_k_points": {"sizes_of_spin_moments_μB": {"Ta": 0.42, "Nb": 0.53}}, "list_of_orders": [{"order": "the ground state's order (spins opposed in none of the Nb2–Ta pairs at 7.10 Å, none of the Nb1–Nb2 pairs at 7.40 Å and all of the Nb1–Ta pairs at 7.42 Å)", "energy_meV_per_magnetic_atom": -0.6}, {"order": "parallel spins", "energy_meV_per_magnetic_atom": 0}, {"order": "spins opposed in all of the Nb2–Ta pairs at 7.10 Å, none of the Nb1–Nb2 pairs at 7.40 Å and none of the Nb1–Ta pairs at 7.42 Å", "energy_meV_per_magnetic_atom": 0.3}, {"order": "Nb opposed to Ta (spins opposed in all of the Nb2–Ta pairs at 7.10 Å, none of the Nb1–Nb2 pairs at 7.40 Å and all of the Nb1–Ta pairs at 7.42 Å)", "energy_meV_per_magnetic_atom": 0.4}]}, "ground_state": {"method": "r²SCAN+rVV10", "program": "dft", "energy_above_hull_meV_per_atom": 40}, "notes_on_the_results": {"notes": ["By their coarse meshes of k-points, the list's energies can be several meV off.", "The magnetic order is undecided, since the lowest states are too close to rank with confidence. One of them has a net moment of 2.6 μB per formula unit, and the values are for another. Spins are parallel out to 7.21 Å, and opposed in all of the Nb1–Ta pairs at 7.39 Å and in none of the Nb1–Nb2 pairs at 7.41 Å. The spins form (001) layers 6.8 to 7.4 Å apart, three up and three down.", "This is the lowest state found from 18 collinear starts. The list's distances and energies, per Ta or Nb atom, are from rougher runs with fewer k-points, on the structure relaxed from parallel spins. With the two compared states relaxed and with the full k-points, this state lies 0.5 meV per Ta or Nb atom below parallel spins. The list leaves out further states, from +1.2 up."]}}